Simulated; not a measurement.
{"formula": "TlLa7Cl12", "space_group": "R-3", "property": "relaxed structure and formation energy", "method": {"name": "r²SCAN+rVV10", "program": "dft"}, "notes": ["The values with spin–orbit coupling rest on a further run, with no atom moved and the spins started along c. All the others leave it out.", "The hull is built from a list of measured and predicted phases of these elements, in the same method. Most of those were relaxed by a learned potential and then loosely by DFT, which in a few left the potential's cell as it was.", "Without spin–orbit coupling, which lowers free atoms of Tl, Pb, Bi and Po, the cohesive energy is too high.", "A label such as La1 counts that element's sites, in the structure's order.", "Our list of phases has no other structure of this formula, so none was compared.", "r²SCAN+rVV10 can choose the wrong magnetic order, or give one to a crystal that really has none."], "caution": "Some of these results are doubtful; see the notes after them.", "values": {"formation_energy_eV_per_atom": -2.286, "energy_above_hull_meV_per_atom": 90, "cohesive_energy_eV_per_atom": 4.67, "band_gap_eV": 0.06, "gap_is_direct": false, "least_direct_gap_eV": 0.09, "density_g_per_cm3": 4.3, "volume_Å3_per_atom": 30.94, "magnetic_order": "ferromagnetic", "kind_of_order_is_decided_in_this_method": false, "net_moment_μB_per_formula_unit": 2.01, "formation_energy_with_spin_orbit_eV_per_atom": -2.295, "band_gap_with_spin_orbit_eV": 0.0, "dimensions_of_bonding": 3, "is_polar": false, "nearest_neighbours_Å": {"La–Cl": 2.89, "Tl–La": 3.08}, "neighbours": {"La1": "6 Cl at 2.98 Å and 6 La at 3.57 Å", "La2": "5 Cl at 2.89 to 2.96 Å, 1 Tl at 3.08 Å and 1 La at 3.57 Å [1 more Cl at 3.86 Å]", "Tl": "6 La at 3.08 Å [octahedron]", "Cl1": "3 La (1 at 2.89, 1 at 2.93 and 1 at 2.96 Å)", "Cl2": "3 La (1 at 2.90, 1 at 2.92 and 1 at 2.98 Å)"}, "lowest_mixture_of_other_formulas": [{"formula": "LaCl3", "space_group": "P6_3/m", "share_of_atoms": 0.633, "formation_energy_eV_per_atom": -2.871, "structure_is_from": "the Materials Project"}, {"formula": "LaCl", "space_group": "P6_3/mmc", "share_of_atoms": 0.217, "formation_energy_eV_per_atom": -1.954, "structure_is_by_analogy": true}, {"formula": "La5Tl3Cl", "space_group": "P6_3/mcm", "share_of_atoms": 0.15, "formation_energy_eV_per_atom": -0.893, "structure_is_by_analogy": true}], "energy_above_that_mixture_meV_per_atom": 90}, "structure": {"cell": {"a": 15.507, "c": 8.914}, "sites": [["La", "3a", 0, 0, 0], ["La", "18f", 0.0347, 0.1727, 0.2907], ["Tl", "3b", 0, 0, 0.5], ["Cl", "18f", 0.0417, 0.5779, 0.1639], ["Cl", "18f", 0.0392, 0.1907, 0.859]], "relaxed_in": "r²SCAN+rVV10", "before_relaxation": {"source": "a guess, made by putting other elements into a known structure and scaling its cell", "space_group": "R-3", "cell": {"a": 14.634, "c": 9.948}, "sites": [["La", "3a", 0, 0, 0], ["La", "18f", 0.0391, 0.1653, 0.3437], ["Tl", "3b", 0, 0, 0.5], ["Cl", "18f", 0.0272, 0.5817, 0.1608], ["Cl", "18f", 0.043, 0.1765, 0.8396]]}}, "notes_on_the_results": {"notes": ["DFT reaches this structure both by itself and after a learned potential has taken the relaxation's first steps. No distortion of lower symmetry was looked for, except any that an order of spins or orbitals brings, so the crystal may be unstable against one.", "The crystal's relaxation moved far from the starting structure.", "Through its 6 Cl, La1 shares edges with 6 La. Through its 5 Cl, La2 shares edges with 2 La, and corners with 6 La (La–Cl–La 94 to 156°). That count leaves out Tl.", "The formation energy is relative to hcp Tl, double hcp La and Cl₂ molecules.", "The magnetic order is undecided, since the lowest states are too close to rank with confidence.", "The La ions lie on a symmetry axis and, by a rough count from the net moment, may have their d level partly filled, and no run started from a Jahn–Teller distortion that alternates from ion to ion. So r²SCAN+rVV10 could have missed a gap that needs such a distortion, or an order of the orbitals or charges.", "The band gap is indirect, from a point near k = (0.05, 0.62, 0.5) to the zone-boundary point k = (0.5, 0.5, 0). Both edges of the gap belong to the minority spin. The least direct gap within one spin lies at the zone-boundary point k = (0.5, 0, 0.5). Here k is in the reciprocal axes of the conventional cell.", "With spin–orbit coupling any gap is at most 0.05 eV.", "In r²SCAN+rVV10, a gap as narrow as this crystal's is often half the real one, or less."], "on_the_method": {"known_error": "On compounds with a large volume per atom in our tests, it missed measured formation enthalpies by 0.06 eV per atom and volumes by 1.7% on average. Its competing phases and elements may have used any of our builds. Put on one zero, their energies agreed within 0.13 meV per atom in nine of ten, but about one magnetic run in fifty ended in another state."}}, "run_times": {"relaxation_and_ground_state": ["The learned potential PET-MAD, first guess at the structure, which DFT may not use (20 atoms): 18 s on 4 vCPUs (AMD EPYC).", "r²SCAN+rVV10 single point, 15 runs (spin-polarised): from 12 s (40 atoms, 16 k-points, light settings) to 14 min (40 atoms, 108 k-points) on 16 vCPUs, summing to 22 min.", "r²SCAN+rVV10 single point (20 atoms, 32 k-points, light settings): 26 s on 4 vCPUs (Intel Xeon).", "r²SCAN+rVV10 relaxation, 5 runs (20 atoms, spin-polarised): from 21 s (3×3×3 k-mesh, 2 steps) to 61 s (3×3×3 k-mesh, 9 steps) on 16 vCPUs (Intel Xeon), summing to 2.9 min.", "r²SCAN+rVV10 single point with band energies, 3 runs (20 atoms, spin-polarised): from 51 s (54 k-points, bands at 15 k-points) to 3.1 min (6×6×6 k-mesh, bands at 90 k-points) on 16 vCPUs (Intel Xeon), summing to 6.7 min.", "r²SCAN+rVV10+SOC single point with band energies (20 atoms, 54 k-points, bands at 15 k-points): 3.4 min on 16 vCPUs (Intel Xeon).", "Together these used 9.4 vCPU-hours."]}}